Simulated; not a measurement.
{"formula": "Y6CuAl5", "space_group": "Cmmm", "property": "electric field gradients and quadrupole couplings", "method": {"name": "r²SCAN", "program": "dft", "known_error": "In our tests on 74 crystals, 83 quadrupole couplings of various elements lay typically 10% from the measured ones, and within 25% four times in five, though small ones can be far off."}, "notes": ["The gradients are for atoms at rest. Vzz is the tensor's principal value of largest size. A coupling is the size of eQVzz/h, for the isotope's tabulated quadrupole moment Q (Stone, IAEA, INDC(NDS)-0833, 2021). A site's number counts its element's sites in the structure's order."], "caution": "Some of these results are doubtful; see the notes after them.", "values": {"sites": {"Y1": {"Vzz_1e21_V_per_m2": -1.22, "asymmetry": 0.24}, "Y2": {"Vzz_1e21_V_per_m2": 0.55, "asymmetry": 0.99}, "Cu": {"Vzz_1e21_V_per_m2": 0.21, "asymmetry": 0.61, "Vzz_axis": "along c", "isotope": "63Cu", "quadrupole_coupling_size_MHz": 1.12, "highest_NQR_line_MHz": 0.594}, "Al1": {"Vzz_1e21_V_per_m2": -1.36, "asymmetry": 0.28, "isotope": "27Al", "quadrupole_coupling_size_MHz": 4.83, "highest_NQR_line_MHz": 1.43}, "Al2": {"Vzz_1e21_V_per_m2": 0.76, "asymmetry": 0.32, "isotope": "27Al", "quadrupole_coupling_size_MHz": 2.69, "highest_NQR_line_MHz": 0.791}, "Al3": {"Vzz_1e21_V_per_m2": -0.18, "asymmetry": 0.81, "isotope": "27Al", "quadrupole_coupling_size_MHz": 0.653, "highest_NQR_line_MHz": 0.178}}}, "structure": {"cell": {"a": 5.072, "b": 15.216, "c": 7.189}, "sites": [["Y", "4k", 0, 0, 0.2437], ["Y", "8n", 0, 0.3367, 0.2466], ["Cu", "2b", 0.5, 0, 0], ["Al", "2c", 0.5, 0, 0.5], ["Al", "4i", 0, 0.1669, 0], ["Al", "4j", 0, 0.1685, 0.5]], "relaxed_in": "r²SCAN", "starting_structure": "a calculated one from the Alexandria database"}, "ground_state": {"method": "r²SCAN", "program": "dft", "energy_above_hull_meV_per_atom": 48, "magnetic_order": "none"}, "notes_on_the_results": {"notes": ["At Cu, a coarser mesh of k-points changes the gradient by 15%.", "By Löwdin's projections, Cu's d orbitals hold 9.73 electrons, and dxy + dx²−y² − (dxz + dyz)/2 − dz² is −0.01, with z along the axis of Vzz. These counts move charge from anions to cations, so they compare only between sites with like neighbours, and to about 0.03 electron. A positive imbalance makes Vzz more positive, but uneven p orbitals, which aren't counted, often outweigh it.", "At Y1, Y2, Al1, Al2 and Al3, a coarser mesh of k-points may change the gradient by up to a quarter, or by 0.04 × 10²¹ V/m² where it is small.", "Where the asymmetry is near 1, Vzz's sign and axis say little."]}, "run_times": {"this_property": ["r²SCAN single point with electric field gradients, 2 runs (12 atoms): 11 s (320 k-points) and 14 s (648 k-points) on 16 vCPUs (AMD EPYC).", "r²SCAN single point (12 atoms, 320 k-points): 12 s on 16 vCPUs (AMD EPYC).", "Together these used 9.9 vCPU-minutes."]}}